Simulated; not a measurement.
{"material": "amorphous SiO₂/largely crystalline HfO₂ with an oxide layer of 50% Al and 50% Bi", "family": "dipole layers between amorphous silica and largely crystalline hafnia", "design": {"dopant": "Bi", "codopant": "Al", "share": 50}, "added_cations_1e14_per_cm2": {"Al": 3.63, "Bi": 3.63}, "method": "Learned potentials made this structure. NEP89 quenched the two films, and PET-MAD relaxed them, and then, with every mass set to 25 u, melted the middle of the stack at 5000 K, held it at 3200 K for 4.5 ps, cooled it to 1400 K in 9 ps and then to 100 K, and relaxed it. r²SCAN at 500 eV (PAW, Γ point, dipole correction) then relaxed it for up to 12 steps, towards 0.12 eV/Å. Atoms tagged 0 stayed where the potentials put them, and those tagged 2 moved as one body. The undoped stacks' and crystalline oxides' values were calculated beforehand in the DFT code, with the same PAW files. A threshold shift is the vacuum step of a blank, which is the same stack with a layer of HfO₂, less this stack's.", "check_against_measurements": "This method missed its check: for six elements, differences between mean shifts were 0.32 V off, where 0.25 was allowed and predicting no change gives 0.44. That supports a large change's direction, and not its size. The other quantities are unchecked. Measured with Al alone, in other stacks: +40 mV for each 10¹⁴/cm² (Suarez-Segovia et al., IEEE Electron Device Letters), and +0.12 V for 0.56 nm of its oxide (Zheng et al., IEEE Transactions on Electron Devices, 2022). No measured shift was compared for Bi.", "limits": "There is no silicon channel, gate metal or fixed charge, and the layer was put at the interface by hand. The potentials have no explicit long-range electrostatics. PET-MAD's energies favour large dipoles more than r²SCAN's do, so it probably exaggerates differences between layers. The slab's free faces can set its gap. The melt's height is fixed by an assumed volume for each oxide, which the added thickness mostly repeats.", "note": "This is one small glass. Its step scatters from glass to glass by 0.6 to 1.2 V, depending on the layer, so only the mean of many is a prediction. A state's shares are as the DFT code divides it among the atoms, and another division would give other shares.", "zero_of_the_shifts": "The blank only adds HfO₂ to HfO₂, which should shift nothing, yet its vacuum step lies 0.26 ± 0.05 V from that of the stack with no layer, for an unknown cause. So the zero of these shifts is unsure by about that much, and those from the blank were mostly more negative than the measured ones.", "threshold_shift_of_all_cells_V": {"mean": -0.333, "standard_error": 0.073, "cells": 126, "mean_from_the_stack_with_no_layer": -0.07}, "r2SCAN": {"vacuum_step_hafnia_less_silica_eV": -2.449, "slab_gap_eV": 3.604, "highest_filled_state_shares": {"O": 0.95, "Si": 0.02, "Hf": 0.01, "Al": 0.0, "Bi": 0.01}, "lowest_empty_state_shares": {"O": 0.44, "Si": 0.0, "Hf": 0.2, "Al": 0.01, "Bi": 0.35}, "threshold_shift_V": 1.16, "largest_force_left_eV_per_angstrom": 0.093, "dopants": {"Al": {"effective_coordination_number": 4.2, "oxygen_bond_angstrom": 1.813, "share_of_its_oxygens_on_Si": 0.13, "share_of_its_oxygens_on_Hf": 0.8}, "Bi": {"effective_coordination_number": 3.76, "oxygen_bond_angstrom": 2.205, "share_of_its_oxygens_on_Si": 0.29, "share_of_its_oxygens_on_Hf": 0.64}}, "Si_O_Si_bridges": 44, "oxygens_on_one_Si": 8, "O_O_bonds": 0}, "structure_from_the_learned_potentials": {"cell_angstrom": [10.5, 10.5, 29.0], "elements": "O O O Si O Si Si Si Si O O O Si O O Si O O Si O Si O O Si O Si O Si O Si O O O O O Si O O Si O Si O O O O O O Si O O O O O O O Si O Si Si Si Si O Si O O O O O Si O O O O Hf O Hf Hf O O O O O O O O O Hf Hf O O O Hf O Hf O O O O Hf O Hf O O O Hf O Hf Hf O O O O Hf Hf Hf O Hf Hf O Hf O O O Hf Hf Hf O O O Hf O Hf O O O O O O O O Hf O O O O O O O O O O Al O Bi Al Al Bi Bi O O Bi O O Al", "tags": "10100111100101111100001100001000111111010101001000010001111010110101010022122122122221112121112222212211211121221221111211112212122111212111122211111111111111111111", "positions_angstrom": [[2.967, 5.146, 10.009], [8.64, 5.703, 7.493], [2.135, 9.763, 9.118], [5.654, 4.928, 6.683], [6.681, 10.021, 8.792], [6.058, 0.981, 9.063], [8.251, 5.094, 13.015], [2.97, 6.159, 11.278], [1.637, 4.821, 9.175], [6.353, 4.644, 8.129], [8.553, 8.902, 7.374], [9.329, 1.016, 19.381], [1.719, 0.686, 8.474], [8.4, 0.578, 12.134], [7.819, 6.39, 12.136], [9.62, 10.107, 12.65], [4.737, 1.07, 9.969], [0.468, 0.104, 11.85], [2.967, 1.622, 5.905], [2.766, 3.223, 5.594], [8.082, 9.222, 8.872], [2.188, 3.916, 7.962], [8.098, 7.914, 9.843], [1.315, 1.407, 11.346], [8.873, 7.211, 5.346], [7.969, 4.474, 8.34], [9.904, 9.843, 5.334], [2.728, 4.519, 6.547], [9.558, 4.481, 12.236], [0.227, 0.651, 5.874], [0.451, 7.987, 6.715], [4.494, 1.259, 5.411], [9.557, 2.278, 10.652], [9.007, 10.359, 9.637], [8.421, 4.503, 9.863], [2.866, 8.347, 9.359], [1.371, 1.624, 9.73], [6.418, 8.527, 11.675], [8.563, 2.838, 5.952], [1.117, 2.674, 12.296], [8.208, 5.837, 5.922], [7.162, 1.748, 9.976], [2.876, 1.287, 7.499], [5.105, 1.102, 12.771], [8.455, 3.114, 7.565], [5.592, 3.574, 5.818], [2.246, 5.473, 12.527], [9.53, 8.482, 6.161], [0.432, 0.506, 7.49], [6.58, 5.996, 5.875], [1.726, 0.815, 5.212], [2.21, 7.487, 10.603], [4.114, 5.325, 6.809], [0.811, 6.047, 8.501], [7.326, 1.817, 5.536], [7.883, 7.85, 11.481], [3.975, 8.882, 12.595], [4.368, 1.688, 11.419], [4.853, 8.182, 11.443], [1.43, 6.865, 7.249], [8.499, 1.085, 10.59], [1.761, 5.754, 6.098], [9.635, 3.882, 10.752], [0.553, 4.2, 10.134], [8.563, 4.352, 5.266], [4.001, 7.304, 16.428], [5.712, 1.647, 7.65], [4.393, 8.586, 9.902], [5.797, 2.002, 6.079], [9.113, 8.622, 12.224], [2.737, 7.598, 7.88], [9.898, 2.016, 5.57], [8.147, 3.031, 21.974], [9.621, 10.03, 23.359], [1.464, 1.269, 20.14], [9.623, 3.03, 23.359], [1.784, 8.28, 22.256], [9.93, 10.221, 14.225], [0.417, 4.778, 23.726], [2.897, 6.53, 21.971], [4.491, 4.981, 18.738], [5.618, 6.532, 21.777], [8.476, 1.282, 23.787], [3.224, 4.78, 23.785], [8.145, 6.533, 21.975], [3.593, 1.89, 16.692], [5.822, 2.885, 19.636], [2.655, 1.132, 18.369], [0.416, 8.281, 23.729], [9.464, 8.494, 19.593], [5.616, 10.03, 21.778], [5.412, 1.004, 16.542], [1.447, 6.432, 18.022], [0.313, 6.781, 19.632], [0.37, 3.03, 21.771], [5.665, 1.28, 23.734], [2.899, 3.03, 21.97], [8.476, 8.282, 23.788], [4.37, 3.029, 23.361], [6.647, 2.308, 17.865], [7.034, 1.282, 22.263], [3.223, 1.281, 23.784], [4.729, 9.927, 15.472], [1.716, 2.994, 18.24], [7.035, 4.781, 22.261], [8.732, 5.421, 14.532], [5.649, 6.531, 19.639], [0.206, 10.022, 19.74], [0.368, 10.029, 21.772], [6.458, 6.647, 17.747], [0.368, 6.531, 21.772], [8.477, 4.783, 23.786], [5.35, 9.788, 19.568], [7.032, 8.282, 22.264], [1.786, 4.779, 22.256], [1.968, 9.25, 15.747], [5.363, 3.304, 13.612], [0.164, 10.054, 16.094], [9.211, 6.238, 18.533], [4.368, 10.03, 23.362], [1.467, 8.374, 20.163], [6.697, 4.702, 20.151], [1.364, 4.911, 20.132], [8.182, 7.858, 18.149], [1.785, 1.281, 22.255], [9.621, 6.531, 23.358], [6.876, 1.282, 20.159], [5.665, 4.78, 23.731], [5.981, 2.067, 15.099], [4.368, 6.529, 23.361], [5.62, 3.03, 21.777], [4.901, 5.652, 16.499], [5.346, 4.96, 14.796], [1.034, 4.096, 14.785], [3.223, 8.28, 23.783], [4.395, 8.063, 19.662], [0.416, 1.281, 23.726], [3.952, 10.003, 17.932], [9.834, 3.951, 16.899], [3.243, 3.046, 14.121], [2.505, 4.849, 18.394], [2.896, 10.031, 21.971], [8.145, 10.031, 21.974], [5.664, 8.28, 23.736], [6.716, 10.146, 17.993], [4.51, 3.254, 11.696], [1.115, 10.346, 17.994], [1.04, 1.641, 15.779], [3.116, 4.522, 16.504], [2.885, 0.979, 11.624], [9.002, 0.97, 16.788], [1.934, 3.91, 13.203], [9.384, 8.615, 16.779], [10.393, 5.682, 15.815], [7.913, 1.012, 18.262], [3.548, 8.962, 16.459], [3.44, 10.495, 13.705], [9.6, 2.508, 15.357], [7.131, 3.947, 12.978], [4.317, 1.464, 19.514], [10.389, 2.987, 19.524], [6.885, 8.238, 19.977], [4.51, 6.592, 11.593], [2.389, 2.988, 15.694]]}, "structure_after_r2SCAN": {"cell_angstrom": [10.5, 10.5, 29.0], "elements": "O O O Si O Si Si Si Si O O O Si O O Si O O Si O Si O O Si O Si O Si O Si O O O O O Si O O Si O Si O O O O O O Si O O O O O O O Si O Si Si Si Si O Si O O O O O Si O O O O Hf O Hf Hf O O O O O O O O O Hf Hf O O O Hf O Hf O O O O Hf O Hf O O O Hf O Hf Hf O O O O Hf Hf Hf O Hf Hf O Hf O O O Hf Hf Hf O O O Hf O Hf O O O O O O O O Hf O O O O O O O O O O Al O Bi Al Al Bi Bi O O Bi O O Al", "tags": "10100111100101111100001100001000111111010101001000010001111010110101010022122122122221112121112222212211211121221221111211112212122111212111122211111111111111111111", "positions_angstrom": [[2.952, 5.147, 10.014], [8.64, 5.703, 7.493], [2.133, 9.77, 9.131], [5.654, 4.928, 6.683], [6.681, 10.021, 8.792], [6.049, 0.977, 9.054], [8.187, 5.08, 12.981], [2.945, 6.166, 11.273], [1.629, 4.819, 9.169], [6.353, 4.644, 8.129], [8.553, 8.902, 7.374], [9.156, 1.0, 19.355], [1.719, 0.686, 8.474], [8.354, 0.574, 12.102], [7.772, 6.382, 12.111], [9.57, 10.109, 12.625], [4.735, 1.046, 9.975], [0.434, 0.106, 11.854], [2.967, 1.622, 5.905], [2.766, 3.223, 5.594], [8.082, 9.222, 8.872], [2.188, 3.916, 7.962], [8.085, 7.916, 9.842], [1.267, 1.416, 11.328], [8.873, 7.211, 5.346], [7.969, 4.474, 8.34], [9.904, 9.843, 5.334], [2.728, 4.519, 6.547], [9.512, 4.467, 12.239], [0.227, 0.651, 5.874], [0.451, 7.987, 6.715], [4.494, 1.259, 5.411], [9.552, 2.275, 10.656], [9.008, 10.362, 9.631], [8.415, 4.5, 9.866], [2.859, 8.348, 9.35], [1.338, 1.632, 9.717], [6.395, 8.528, 11.682], [8.563, 2.838, 5.952], [1.08, 2.674, 12.295], [8.208, 5.837, 5.922], [7.153, 1.761, 9.954], [2.876, 1.287, 7.499], [5.032, 1.115, 12.772], [8.455, 3.114, 7.565], [5.592, 3.574, 5.818], [2.209, 5.492, 12.527], [9.53, 8.482, 6.161], [0.432, 0.506, 7.49], [6.58, 5.996, 5.875], [1.726, 0.815, 5.212], [2.196, 7.495, 10.598], [4.114, 5.325, 6.809], [0.811, 6.047, 8.501], [7.326, 1.817, 5.536], [7.853, 7.846, 11.469], [3.948, 8.887, 12.58], [4.326, 1.69, 11.394], [4.832, 8.182, 11.438], [1.43, 6.865, 7.249], [8.483, 1.092, 10.562], [1.761, 5.754, 6.098], [9.626, 3.881, 10.747], [0.55, 4.206, 10.148], [8.563, 4.352, 5.266], [3.878, 7.313, 16.401], [5.712, 1.647, 7.65], [4.386, 8.577, 9.897], [5.797, 2.002, 6.079], [9.082, 8.613, 12.224], [2.737, 7.598, 7.88], [9.898, 2.016, 5.57], [7.956, 3.033, 21.949], [9.43, 10.032, 23.333], [1.299, 1.283, 20.1], [9.431, 3.032, 23.333], [1.592, 8.282, 22.23], [9.839, 10.242, 14.207], [0.226, 4.78, 23.701], [2.705, 6.532, 21.946], [4.347, 4.997, 18.743], [5.426, 6.534, 21.752], [8.284, 1.283, 23.762], [3.033, 4.782, 23.76], [7.954, 6.535, 21.95], [3.496, 1.9, 16.659], [5.66, 2.886, 19.608], [2.526, 1.134, 18.31], [0.225, 8.283, 23.704], [9.307, 8.497, 19.554], [5.425, 10.032, 21.752], [5.317, 1.006, 16.49], [1.3, 6.434, 17.987], [0.157, 6.781, 19.589], [0.179, 3.031, 21.745], [5.474, 1.282, 23.709], [2.708, 3.032, 21.945], [8.285, 8.284, 23.762], [4.179, 3.031, 23.336], [6.515, 2.312, 17.857], [6.843, 1.283, 22.237], [3.032, 1.283, 23.759], [4.615, 9.935, 15.444], [1.606, 3.006, 18.2], [6.844, 4.783, 22.236], [8.64, 5.412, 14.507], [5.509, 6.547, 19.613], [0.05, 10.018, 19.708], [0.176, 10.031, 21.746], [6.317, 6.668, 17.721], [0.177, 6.533, 21.747], [8.286, 4.785, 23.761], [5.225, 9.811, 19.537], [6.841, 8.284, 22.239], [1.595, 4.78, 22.23], [1.856, 9.271, 15.73], [5.293, 3.302, 13.582], [0.063, 10.068, 16.07], [9.066, 6.253, 18.466], [4.176, 10.032, 23.336], [1.302, 8.372, 20.137], [6.538, 4.705, 20.136], [1.212, 4.912, 20.097], [8.036, 7.883, 18.103], [1.593, 1.282, 22.23], [9.43, 6.533, 23.333], [6.676, 1.259, 20.145], [5.474, 4.781, 23.706], [5.925, 2.068, 15.075], [4.177, 6.531, 23.336], [5.429, 3.031, 21.752], [4.793, 5.669, 16.471], [5.276, 4.95, 14.799], [0.952, 4.112, 14.769], [3.032, 8.282, 23.758], [4.266, 8.086, 19.646], [0.225, 1.283, 23.701], [3.828, 10.01, 17.906], [9.714, 3.941, 16.864], [3.175, 3.068, 14.11], [2.38, 4.869, 18.359], [2.704, 10.032, 21.946], [7.954, 10.033, 21.949], [5.473, 8.282, 23.711], [6.608, 10.146, 17.953], [4.459, 3.257, 11.667], [0.978, 10.355, 17.979], [0.948, 1.654, 15.776], [3.013, 4.527, 16.493], [2.841, 0.987, 11.594], [8.896, 1.01, 16.747], [1.868, 3.933, 13.19], [9.259, 8.654, 16.76], [10.282, 5.679, 15.796], [7.792, 1.021, 18.195], [3.436, 8.972, 16.426], [3.355, 10.492, 13.651], [9.506, 2.516, 15.294], [7.065, 3.935, 12.958], [4.148, 1.479, 19.498], [10.276, 2.966, 19.454], [6.745, 8.248, 19.955], [4.484, 6.595, 11.604], [2.3, 2.998, 15.666]]}, "run_times": ["melt and quench of 2 cells with the learned potential PET-MAD, 64 runs (164 atoms): 3,528 to 5,524 s each on 4 vCPUs (AMD EPYC).", "r²SCAN relaxation, 128 runs (164 atoms): 132 to 892 s each on 16 vCPUs (AMD EPYC, Intel Xeon).", "HSE06 single point, 4 runs (164 atoms): 434 to 742 s each on 16 vCPUs (AMD EPYC, Intel Xeon)."]}